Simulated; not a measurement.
{"formula": "ScIr2", "space_group": "Fd-3m", "property": "relaxed structure and ground state", "method": {"name": "r²SCAN+rVV10", "program": "dft", "spin_orbit_shift_from": {"band gap": "r²SCAN+rVV10+SOC", "formation energy": "r²SCAN+rVV10+SOC"}, "in_general": "The crystal is relaxed with density functional theory in a plane-wave PAW code, using r²SCAN+rVV10, with spin. That is r²SCAN, a meta-GGA functional, with the nonlocal rVV10 term for dispersion forces. DFT starts from a learned potential's guess (PET-MAD or PET-OMat) where that lies near the starting structure, and from the starting structure too where the guess goes far. A few collinear magnetic orders are tried wherever a moment survives, and the relaxation keeps the starting symmetry unless such an order lowers it. All this is at 0 K, for perfectly ordered crystals, without zero-point energy, spin–orbit coupling or a Hubbard U."}, "values": {"volume_Å3_per_atom": 16.46, "density_g_per_cm3": 14.44, "formation_energy_eV_per_atom": -0.783, "cohesive_energy_eV_per_atom": 7.25, "band_gap_eV": 0.0, "formation_energy_with_spin_orbit_eV_per_atom": -0.797, "band_gap_with_spin_orbit_eV": 0.0, "magnetic_order": "none"}, "structure": {"origin_choice": 2, "cell": {"a": 7.338}, "sites": [["Sc", "8a", 0.125, 0.125, 0.125], ["Ir", "16d", 0.5, 0.5, 0.5]], "relaxed_in": "r²SCAN+rVV10", "starting_structure": "a measured one from the Crystallography Open Database", "before_relaxation": {"space_group": "Fd-3m", "origin_choice": 2, "cell": {"a": 7.348}, "sites": [["Sc", "8a", 0.125, 0.125, 0.125], ["Ir", "16d", 0.5, 0.5, 0.5]]}}, "measured": ["Measured at an unlisted temperature: a = 7.348 Å (Compton and Matthias, Acta Crystallographica 12, 651, 1959; COD 2310175). The relaxed volume is 0.4% smaller."], "notes_on_the_results": {"notes": ["Relaxed ScIr₂: space group Fd-3m, 6 atoms in the primitive cell, 16.46 Å³ per atom, 14.44 g/cm³", "Neighbours: Sc has 12 Ir at 3.04 Å and 4 Sc at 3.18 Å. Ir has 6 Ir at 2.59 Å and 6 Sc at 3.04 Å [icosahedron].", "Formation energy: −0.783 eV per atom, from hcp Sc (space group P6_3/mmc, ferromagnetic in r²SCAN+rVV10, unlike the real metal; the moments lower it by about 40 meV per atom) and fcc Ir (space group Fm-3m).", "Cohesive energy: 7.25 eV per atom, from free atoms. The elements' own are Sc 4.21, Ir 7.60. The calculated values leave out spin–orbit coupling, which lowers the cohesive energy of this crystal by 0.48 eV per atom, to 6.77. That estimate combines the change in its formation energy with those in the elements' own cohesive energies.", "Magnetism: no moments. No lower state came from starting with parallel spins.", "Band gap (r²SCAN+rVV10): none, so it is a metal. The density of states at the Fermi level, averaged over about 0.1 eV, is 0.60 per eV per atom.", "In r²SCAN+rVV10 it is a metal with spin–orbit coupling and without it. The coupling raises the density of states at the Fermi level by 0.10 per eV per atom, to 0.70.", "In r²SCAN+rVV10 the coupling lowers the formation energy by 0.014 eV per atom, to −0.797."]}, "run_times": {"this_calculation": ["r²SCAN+rVV10 single point, 5 runs (6 atoms): from 4 s (7×7×7 k-mesh, light settings) to 6 s (1,024 k-points) on 4 vCPUs (Intel Xeon), summing to 27 s.", "r²SCAN+rVV10 relaxation (6 atoms, 7×7×7 k-mesh, 5 steps): 7 s on 4 vCPUs (Intel Xeon).", "r²SCAN+rVV10 single point with band energies (6 atoms, 432 k-points, bands at 96 k-points): 7 s on 4 vCPUs (Intel Xeon).", "r²SCAN+rVV10 single point with density of states (6 atoms, 6×6×6 k-mesh, 12×12×12 k-mesh for the density of states): 6 s on 4 vCPUs (Intel Xeon).", "r²SCAN+rVV10+SOC single point with density of states (6 atoms, 6×6×6 k-mesh, 12×12×12 k-mesh for the density of states): 8 s on 16 vCPUs (Intel Xeon).", "Together these used 5.3 vCPU-minutes."]}}